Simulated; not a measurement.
{"formula": "PTeO5", "space_group": "Pnma", "property": "plasma frequency and Fermi velocity", "method": {"name": "r²SCAN", "program": "The DFT code and BoltzTraP2 26.3.1", "known_error": "In our tests on 28 metals, its plasma frequencies missed the measured ones by 13% in the median and were mostly too high, most of all in the magnets Fe and FeSn, at 1.7 and 2.6 times the measured."}, "notes": ["BoltzTraP2 interpolated the bands from 686 irreducible k-points. The sums over the Fermi surface are at 300 K, without spin–orbit coupling. The plasma frequency is Drude's, unscreened. All electrons are taken to have one mean free path λ, which isn't calculated. Correlations that make electrons heavier are left out."], "caution": "The crystal's structure or ground state is in some doubt; see the notes after the results.", "structure": {"cell": {"a": 7.498, "b": 6.55, "c": 7.416}, "sites": [["P", "4c", 0.1276, 0.25, 0.1327], ["Te", "4c", 0.371, 0.25, 0.749], ["O", "4c", 0.1204, 0.25, 0.6756], ["O", "4c", 0.2964, 0.25, 0.0136], ["O", "4c", 0.4543, 0.25, 0.479], ["O", "8d", 0.1305, 0.0645, 0.259]], "relaxed_in": "r²SCAN", "starting_structure": "a calculated one from the Materials Project"}, "values": {"plasma_frequency_eV": 2.49, "rms_fermi_velocity_1e5_m_per_s": 5.95, "resistivity_times_mean_free_path_1e-16_ohm_m2": 48.5, "lowest_plasma_frequency_eV": 0.36, "highest_plasma_frequency_eV": 3.8, "resistivity_times_mean_free_path_along_best_axis_1e-16_ohm_m2": 21.8, "resistivity_times_mean_free_path_along_worst_axis_1e-16_ohm_m2": null}, "ground_state": {"method": "r²SCAN", "program": "dft", "energy_above_hull_meV_per_atom": 67, "magnetic_order": "none"}, "notes_on_the_results": {"notes": ["The plasma frequency is 3.80 eV along a, 2.03 along b and 0.36 along c, with a root mean square of 2.49. On their own k-mesh, these sums have 0.088 states per eV and atom at the Fermi level.", "The resistivity times λ is 21.8 × 10⁻¹⁶ Ω m² along a, 64.6 along b and 2100 along c, with a harmonic mean of 48.5. A product of over 999 isn't given as a value, since it is only rough, and the k-mesh's noise can make it far too low.", "The remaining notes are on the crystal's structure and ground state.", "The ground state's Fermi level lies about 2.2 eV below a gap of about 1.6 eV, with 4 holes between them for every 28 atoms.", "By the formula's charges, its Te has a partly filled s shell, so in the real crystal those ions may split into two valences and open a gap. In our tests BaBiO₃, SrBiO₃ and BiO₂ were metals with one Bi site, but had gaps in lower forms with two."]}, "run_times": {"this_property": ["r²SCAN single point with band energies, 7 runs (28 atoms, 128 k-points): from 15 s (bands at 45 k-points) to 73 s (bands at 686 k-points) on 16 vCPUs (AMD EPYC), summing to 4.3 min.", "BoltzTraP2, band interpolation and Boltzmann transport, 4 runs (28 atoms, 4 bands): from 2 s (45 irreducible k-points) to 4 s (686 irreducible k-points) on 4 vCPUs (Intel Xeon), summing to 11 s.", "Together these used 70 vCPU-minutes."]}}